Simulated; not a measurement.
{"formula": "Ba8La", "space_group": "I4/mmm", "property": "orbital make-up of the electronic states", "method": {"name": "r²SCAN, with Löwdin's projections of the states", "program": "our DFT code", "known_error": "In our tests on 61 crystals, our DFT code and VASP agreed within 0.05 eV on a centre and 1 point on a share nine times in ten, but another choice of orbitals often changes a share by 10 to 60% of itself, and typically moves a centre by 0.1 eV, or by 0.3 for an early metal's d and 0.7 for a metal's p."}, "notes": ["Our DFT code projects the states on free atoms' orbitals, made orthogonal by Löwdin's method, and our own script averages over energy, so counts and shares are approximate.", "The remaining notes are on the crystal's structure and ground state.", "r²SCAN can give a metal moments that are too large, or that the real one lacks, and can choose the wrong order."], "values": {"filled_shells": null, "shares_at_the_fermi_level_percent": null}, "structure": {"cell": {"a": 13.661, "c": 6.046}, "sites": [["Ba", "8h", 0.3412, 0.3412, 0], ["Ba", "8i", 0.3252, 0, 0], ["La", "2a", 0, 0, 0]], "relaxed_in": "r²SCAN", "starting_structure": "a calculated one from the Alexandria database"}, "ground_state": {"method": "r²SCAN", "program": "our DFT code", "energy_above_hull_meV_per_atom": 54, "magnetic_order": "ferromagnetic"}, "notes_on_the_results": {"notes": ["A run for this analysis departs from the ground state's: the energy differs by over 25 meV per atom and a moment differs by 0.55 μB. So one of the two isn't converged, or they are in different states. For that reason its figures, which follow, don't count as the crystal's values. Filled states per atom, of the shells that this analysis covers, with their centre, and in brackets their mean energies around the 10% and the 90% mark: Ba 5p, 6.0 electrons at −14.65 eV (−14.86 to −14.49); La 5d, 2.7 electrons at −0.55 eV (−1.06 to −0.18); La 4f, 0.027 electrons at −0.32 eV (−0.83 to −0.05), which are too few for those energies to count. Energies are from the Fermi level, and states are counted down to −12 eV, or −17 for Ba 5p and La 5d. A shell may have gaps between its marks, and a little weight in a distant band can pull either one far out. The d shell of La is wide enough to take in part of its neighbours' states, so its count can be too high. The f shell of La is empty in the free atom, so what is counted in it is mixed in from other states, and depends much on the projection.", "A run for this analysis departs from the ground state's: the energy differs by over 25 meV per atom and a moment differs by 0.55 μB. So one of the two isn't converged, or they are in different states. For that reason its figures, which follow, don't count as the crystal's values. States at the Fermi level, per eV and per atom of each element: Ba 5d 0.765, La 5d 0.514 and La 4f 0.031. So the states there are 80% Ba 5d, 7% La 5d and 13% in other orbitals. The d shells of Ba and La are wide enough to take in part of their neighbours' states, so their shares can be too high. All the states, of both spins, per eV and atom: 0.850 at the Fermi level. Below it they average 1.444 over 0.3 eV and 1.182 over 1.5 eV, and above it 1.462 and 2.829. Averaged over about 0.1 eV, the curve that gives those means has 1.311 at its own Fermi level, so the figures at the Fermi level depend much on how the states are smeared and sampled. Within 1.5 eV of the Fermi level, and averaged over about 0.1 eV, that density is highest (5.81) at +1.45 eV. It is lowest (0.40) at the lower end of that range.", "The remaining notes are on the crystal's structure and ground state.", "Started from a learned potential's guess instead, DFT relaxes the crystal into another form, with space group Imm2 and 61.86 Å³ per atom, which is 4 meV per atom lower."]}, "run_times": {"this_property": ["Our DFT code, r²SCAN single point with density of states, 4 runs (9 atoms, 12×12×12 k-mesh for the density of states, spin-polarised): from 3.2 min (7×7×7 k-mesh) to 7.0 min (10×10×10 k-mesh) on 16 vCPUs (AMD EPYC), summing to 20 min.", "Of these, the runs added for the analysis of the shells (methods run: r²SCAN) used 2.8 vCPU-hours.", "Of these, the runs added for the analysis of the Fermi level (methods run: r²SCAN) used 2.6 vCPU-hours.", "A calculation may also rest on runs that weren't added for it."]}}